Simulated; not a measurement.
{"formula": "CaIn3Bi2", "space_group": "C2/c", "property": "Bader charges", "method": {"name": "r²SCAN+rVV10, with Bader's analysis of the density", "program": "our DFT code", "known_error": "In our tests on over 100 crystals, our DFT code's and VASP's mean charges of an element differed by 0.01 e in the median, and by about 0.3 e at most, in perchlorates, where our DFT code's match a calculation with all the electrons."}, "notes": ["A Bader charge is not an oxidation state: in a salt it's usually smaller, and in an alloy it also counts how the atoms share the space.", "Our own script averages the atoms' charges, and gives any maximum of the density on a bond between two like atoms of a non-metal or metalloid to those atoms.", "Electrons between the atoms, as in an electride, count as an atom's unless the density has a maximum there.", "The values leave out spin–orbit coupling."], "structure": {"cell": {"a": 12.053, "b": 6.645, "c": 9.349, "beta": 113.01}, "sites": [["Ca", "4e", 0, 0.2412, 0.25], ["In", "4e", 0, 0.7407, 0.25], ["In", "8f", 0.1542, 0.493, 0.0746], ["Bi", "8f", 0.1638, 0.0072, 0.5845]], "relaxed_in": "r²SCAN+rVV10", "starting_structure": "a calculated one from the Alexandria database"}, "values": {"mean_charges_e": {"Ca": 1.34, "In": -0.02, "Bi": -0.65}, "mean_basin_volumes_Å3": {"Ca": 15.3, "In": 27.8, "Bi": 36.8}}, "ground_state": {"method": "r²SCAN+rVV10", "program": "our DFT code", "energy_above_hull_meV_per_atom": 66, "magnetic_order": "none"}, "run_times": {"this_property": ["Our DFT code, r²SCAN+rVV10 single point with Bader charges (12 atoms, 240 k-points): 20 s on 16 vCPUs (AMD EPYC)."]}}